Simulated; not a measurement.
{"formula": "CaSnSiO5", "space_group": "C2/c", "property": "the elastic constants, and the bulk, shear and Young's moduli", "method": {"name": "small strains, starting from the crystal as relaxed in AM05", "program": "VASP 6.6.1", "run_in": "AM05", "as_run": ["VASP strained the relaxed crystal, in AM05."], "in_general": "The cell is strained slightly along each independent direction, its atoms are relaxed, and the elastic constants are read from the stresses, in the ground state's own method and magnetic order. The moduli are Hill's means for a dense polycrystal at 0 K. They say how a perfect crystal gives at first, and nothing of when it yields or breaks. Our DFT code, VASP or ABINIT gives the forces and stresses, and our own scripts fit the constants to them. Outside our DFT code they also relax the atoms, and they correct VASP's stress for its cutoff."}, "notes": ["VASP strained the relaxed crystal, in AM05."], "caution": "Some of these results are doubtful; see the notes after them.", "values": {"bulk_modulus_in_GPa": null, "shear_modulus_in_GPa": null, "Young's_modulus_in_GPa": null}, "structure": {"cell": {"a": 6.729, "b": 8.907, "c": 7.197, "beta": 113.64}, "sites": [["Ca", "4e", 0, 0.337, 0.25], ["Sn", "4a", 0, 0, 0], ["Si", "4e", 0, 0.681, 0.25], ["O", "4e", 0, 0.0887, 0.25], ["O", "8f", 0.1096, 0.2134, 0.6276], ["O", "8f", 0.1751, 0.4351, 0.9118]], "relaxed_in": "AM05", "starting_structure": "a measured one from the Crystallography Open Database"}, "notes_on_the_results": {"notes": ["Stiffness: a strain of about 1% moves atoms by up to 0.23 Å, too far for the stresses to be taken as linear in it, so there are no reliable elastic constants. The crystal is very soft along that motion, or unstable. Atoms of the site Ca move furthest, one of them roughly along c, under the strain ε₅ = −1.5%, ε₆ = +1.5% (x along a and y in the plane of a and b).", "A linear fit to the stresses all the same gives, in GPa, C₁₁ = 161, C₁₂ = 63.7, C₁₃ = 55.8, C₂₂ = 291, C₂₃ = 86.4, C₃₃ = 193, C₄₄ = 39.5, C₅₅ = 77.6, C₆₆ = 17.9, C₁₅ = 34.2, C₂₅ = 4.0, C₃₅ = −12.5, C₄₆ = 25.2 (atoms relaxed under strains of about 1%, x along a and y in the plane of a and b). Hill's mean of those gives a bulk modulus of 112 GPa and a shear modulus of 31.1 GPa. These numbers may be far off, and don't count as results."]}, "run_times": {"this_calculation": ["The learned potential PET-OMat, finite-difference Hessian to precondition DFT's relaxation, 8 runs (16 atoms): 10 to 11 s each on 4 vCPUs (AMD EPYC), summing to 83 s.", "VASP, AM05 relaxation in a fixed cell for the elastic constants, 8 runs (16 atoms, 100 k-points): from 70 s (2 steps) to 12 min (10 steps) on 32 vCPUs, summing to 42 min.", "Together these used 22 vCPU-hours."]}}